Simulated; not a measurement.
{"formula": "Ca4AsSe2I", "space_group": "P2/m", "property": "relaxed structure and formation energy", "method": {"name": "r²SCAN+rVV10", "program": "dft"}, "notes": ["A learned potential took the relaxation's first steps, and DFT finished it. No distortion of lower symmetry was looked for, except any that an order of spins or orbitals brings, so the crystal may be unstable against one.", "The values with spin–orbit coupling rest on a further run, with no atom moved. All the others leave it out.", "The hull is built from a list of measured and predicted phases of these elements, in the same method. Most of those were relaxed by a learned potential and then loosely by DFT, which in a few left the potential's cell as it was.", "A label such as Ca1 counts that element's sites, in the structure's order.", "Our list of phases has no other structure of this formula, so none was compared."], "caution": "Some of these results are doubtful; see the notes after them.", "structure": {"cell": {"a": 7.366, "b": 4.278, "c": 7.423, "beta": 108.74}, "sites": [["Ca", "2m", 0.2673, 0, 0.7813], ["Ca", "2n", 0.2495, 0.5, 0.2294], ["As", "1a", 0, 0, 0], ["Se", "1e", 0.5, 0.5, 0], ["Se", "1g", 0.5, 0, 0.5], ["I", "1f", 0, 0.5, 0.5]], "relaxed_in": "r²SCAN+rVV10", "before_relaxation": {"source": "a calculated one from the Alexandria database", "space_group": "P2/m", "cell": {"a": 7.433, "b": 4.32, "c": 7.498, "beta": 108.68}, "sites": [["Ca", "2m", 0.2674, 0, 0.7823], ["Ca", "2n", 0.2496, 0.5, 0.2292], ["As", "1a", 0, 0, 0], ["Se", "1e", 0.5, 0.5, 0], ["Se", "1g", 0.5, 0, 0.5], ["I", "1f", 0, 0.5, 0.5]]}}, "values": {"formation_energy_eV_per_atom": -1.929, "energy_above_hull_meV_per_atom": 65, "cohesive_energy_eV_per_atom": 4.28, "band_gap_eV": 0.86, "gap_is_direct": true, "least_direct_gap_eV": 0.86, "density_g_per_cm3": 3.9, "volume_Å3_per_atom": 27.69, "magnetic_order": "none", "formation_energy_with_spin_orbit_eV_per_atom": -1.925, "band_gap_with_spin_orbit_eV": 0.83, "least_direct_gap_with_spin_orbit_eV": 0.83, "dimensions_of_bonding": 3, "is_polar": false, "nearest_neighbours_Å": {"Ca–Se": 2.88, "Ca–As": 2.93, "Ca–I": 3.13}, "neighbours": {"Ca1": "3 Se (2 at 2.89 and 1 at 3.10 Å), 1 As at 2.93 Å and 2 I at 3.19 Å [CaSe₃AsI₂ octahedron, angles 84 to 95°]", "Ca2": "3 Se (1 at 2.88 and 2 at 3.10 Å), 2 As at 2.97 Å and 1 I at 3.13 Å [CaSe₃As₂I octahedron, angles 86 to 93°]", "As": "6 Ca (2 at 2.93 and 4 at 2.97 Å)", "Se1": "6 Ca (2 at 2.88 and 4 at 2.89 Å)", "Se2": "6 Ca at 3.10 Å", "I": "6 Ca (2 at 3.13 and 4 at 3.19 Å)"}, "shortest_distances_of_other_pairs_Å": {"Ca–Ca": 3.89}, "lowest_mixture_of_other_formulas": [{"formula": "CaSe", "space_group": "Fm-3m", "share_of_atoms": 0.5, "formation_energy_eV_per_atom": -2.337, "structure_is_from": "the Materials Project"}, {"formula": "Ca2AsI", "space_group": "R-3m", "share_of_atoms": 0.5, "formation_energy_eV_per_atom": -1.653, "structure_is_from": "the Materials Project"}], "energy_above_that_mixture_meV_per_atom": 65}, "notes_on_the_results": {"notes": ["Through its 1 As, 3 Se and 2 I, Ca1 shares edges with 12 Ca, and corners with 6 Ca (Ca–Se/As/I–Ca 180°). Through its 2 As, 3 Se and 1 I, Ca2 shares edges with 12 Ca, and corners with 6 Ca (Ca–Se/As/I–Ca 180°).", "The formation energy is relative to fcc Ca, grey As, trigonal Se and solid I₂.", "No moments survive from a start with parallel spins.", "The band gap is direct, at Γ.", "At its size, the gap in r²SCAN+rVV10 is typically 20 to 40% too narrow, by our tests, and can be under half the real one."], "on_the_method": {"known_error": "On compounds with a large volume per atom in our tests, it missed measured formation enthalpies by 0.06 eV per atom and volumes by 1.7% on average. Its competing phases and elements may have used any of our builds. Put on one zero, their energies agreed within 0.13 meV per atom in nine of ten, but about one magnetic run in fifty ended in another state."}}, "run_times": {"relaxation_and_ground_state": ["The learned potential PET-MAD, first guess at the structure, which DFT may not use (8 atoms): 12 s on 4 vCPUs (Intel Xeon).", "r²SCAN+rVV10 single point, 3 runs (8 atoms): from 10 s (54 k-points) to 19 s (168 k-points) on 4 vCPUs (Intel Xeon), summing to 44 s.", "r²SCAN+rVV10 relaxation (8 atoms, 80 k-points, 5 steps): 9 s on 16 vCPUs (Intel Xeon).", "r²SCAN+rVV10 single point with band energies (8 atoms, 120 k-points, bands at 191 k-points): 12 s on 16 vCPUs (Intel Xeon).", "r²SCAN+rVV10 single point with band energies (8 atoms, 120 k-points, bands at 22 k-points): 19 s on 4 vCPUs (Intel Xeon).", "r²SCAN+rVV10+SOC single point with band energies (8 atoms, 54 k-points, bands at 13 k-points): 17 s on 16 vCPUs (Intel Xeon).", "Together these used 15 vCPU-minutes."]}}